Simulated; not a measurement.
{"formula": "K2AgIn3Se6", "space_group": "C2/c", "property": "the band gap in LAK, TASK, mTASK or HLE17, semilocal stand-ins for a hybrid", "method": {"name": "a meta-GGA made for gaps, starting from the crystal as relaxed in r²SCAN+rVV10", "program": "VASP 6.6.1", "settings": {"functional": "TASK"}, "run_in": "TASK", "in_general": "Each meta-GGA is self-consistent on the ground state's structure and magnetic order, without spin–orbit coupling. Against measured gaps, our mean signed errors for s–p semiconductors and for insulators over 4.5 eV were: TASK +0.1 and −0.5 eV, mTASK +0.4 and +0.5, LAK −0.2 and −2.4, HLE17 −0.3 and −1.7, and r²SCAN −0.6 and −2.5. All were low for oxides with empty d shells, and TASK averaged −0.7 in oxides and fluorides. VASP gives the levels, and our own scripts find the band edges. Any check in GPAW calls Libxc through a wrapper of our own for LAK and HLE17, and makes some of its PAW files afresh."}, "values": {"band_gap_in_TASK_in_eV": 2.45, "excess_of_the_least_direct_gap_over_the_band_gap_in_TASK_in_eV": 0}, "structure": {"cell": {"a": 11.674, "b": 11.668, "c": 21.268, "beta": 98.1}, "sites": [["K", "8f", 0.07, 0.1775, 0.0837], ["K", "8f", 0.1545, 0.4504, 0.4163], ["Ag", "4e", 0, 0.0628, 0.25], ["Ag", "4e", 0, 0.5667, 0.25], ["In", "8f", 0.0355, 0.1845, 0.8901], ["In", "8f", 0.2132, 0.4364, 0.6107], ["In", "8f", 0.247, 0.186, 0.75], ["Se", "8f", 0.046, 0.3345, 0.5375], ["Se", "8f", 0.0995, 0.4258, 0.1743], ["Se", "8f", 0.118, 0.0531, 0.6736], ["Se", "8f", 0.1396, 0.2018, 0.3262], ["Se", "8f", 0.1565, 0.0363, 0.9628], ["Se", "8f", 0.1563, 0.317, 0.8267]], "relaxed_in": "r²SCAN+rVV10", "starting_structure": "a calculated one from the Materials Project"}, "notes_on_the_results": {"notes": ["Band gap in TASK, by VASP, on the structure that r²SCAN+rVV10 gave: 2.45 eV, direct, at Γ.", "Band gap in r²SCAN+rVV10 itself, by our DFT code in the ground state: 1.58 eV, direct, at Γ."]}, "run_times": {"this_calculation": ["VASP, TASK ground state and band-edge search (48 atoms, 9 k-points): 4.4 h on 16 vCPUs (AMD EPYC)."]}}